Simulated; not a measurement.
{"material": "amorphous SiO₂/largely crystalline HfO₂ with an oxide layer of 50% Na and 50% Nb", "family": "dipole layers between amorphous silica and largely crystalline hafnia", "design": {"dopant": "Na", "codopant": "Nb", "share": 50}, "added_cations_1e14_per_cm2": {"Na": 3.63, "Nb": 3.63}, "method": "Learned potentials made this structure. NEP89 quenched the two films, and PET-MAD relaxed them, and then, with every mass set to 25 u, melted the middle of the stack at 5000 K, held it at 3200 K for 4.5 ps, cooled it to 1400 K in 9 ps and then to 100 K, and relaxed it. r²SCAN at 500 eV (PAW, Γ point, dipole correction) then relaxed it for up to 12 steps, towards 0.12 eV/Å. Atoms tagged 0 stayed where the potentials put them, and those tagged 2 moved as one body. The undoped stacks' and crystalline oxides' values were calculated beforehand in the DFT code, with the same PAW files. A threshold shift is the vacuum step of a blank, which is the same stack with a layer of HfO₂, less this stack's.", "check_against_measurements": "This method missed its check: for six elements, differences between mean shifts were 0.32 V off, where 0.25 was allowed and predicting no change gives 0.44. That supports a large change's direction, and not its size. The other quantities are unchecked. No measured shift was compared for Na. No measured shift was compared for Nb.", "limits": "There is no silicon channel, gate metal or fixed charge, and the layer was put at the interface by hand. The potentials have no explicit long-range electrostatics. PET-MAD's energies favour large dipoles more than r²SCAN's do, so it probably exaggerates differences between layers. The slab's free faces can set its gap. The melt's height is fixed by an assumed volume for each oxide, which the added thickness mostly repeats.", "note": "This is one small glass. Its step scatters from glass to glass by 0.6 to 1.2 V, depending on the layer, so only the mean of many is a prediction. A state's shares are as the DFT code divides it among the atoms, and another division would give other shares.", "zero_of_the_shifts": "The blank only adds HfO₂ to HfO₂, which should shift nothing, yet its vacuum step lies 0.26 ± 0.05 V from that of the stack with no layer, for an unknown cause. So the zero of these shifts is unsure by about that much, and those from the blank were mostly more negative than the measured ones.", "threshold_shift_of_all_cells_V": {"mean": -1.181, "standard_error": 0.086, "cells": 126, "mean_from_the_stack_with_no_layer": -0.92}, "r2SCAN": {"vacuum_step_hafnia_less_silica_eV": -1.138, "slab_gap_eV": 3.358, "highest_filled_state_shares": {"O": 0.93, "Si": 0.05, "Hf": 0.0, "Nb": 0.0, "Na": 0.02}, "lowest_empty_state_shares": {"O": 0.32, "Si": 0.02, "Hf": 0.03, "Nb": 0.63, "Na": 0.0}, "threshold_shift_V": 0.111, "largest_force_left_eV_per_angstrom": 0.103, "dopants": {"Na": {"effective_coordination_number": 3.9, "oxygen_bond_angstrom": 2.383, "share_of_its_oxygens_on_Si": 0.38, "share_of_its_oxygens_on_Hf": 0.56}, "Nb": {"effective_coordination_number": 4.38, "oxygen_bond_angstrom": 1.886, "share_of_its_oxygens_on_Si": 0.47, "share_of_its_oxygens_on_Hf": 0.35}}, "Si_O_Si_bridges": 42, "oxygens_on_one_Si": 12, "O_O_bonds": 0}, "structure_from_the_learned_potentials": {"cell_angstrom": [10.5, 10.5, 29.0], "elements": "O Si O Si O O O O O O Si O Si O O O O Si O Si O O O Si O O Si O O O O Si Si Si O O Si O Si O O O O O O O Si Si Si O Si O Si Si O Si O O O O Si O Si Si O O O O O O Si O O Hf O O O O O O O Hf O O Hf O O Hf Hf Hf Hf O O O O O Hf O O O O O Hf O Hf Hf Hf O Hf O Hf Hf O O O Hf O Hf Hf O O O O Hf O O O O O O Hf O O Hf O O Hf O O Hf Hf O O O Nb O O O O O O Na Na Na O O O O Nb O Nb Nb Na O", "tags": "10001100010110110101101110011001111100011100111000100111100001000000010011211212221112221112221121211221212112211211211221221222211222112112221111111111111111111111", "positions_angstrom": [[1.668, 3.364, 10.227], [8.499, 0.38, 6.555], [6.005, 5.307, 8.147], [9.253, 5.872, 7.09], [7.057, 3.45, 15.082], [6.901, 3.863, 10.13], [2.183, 1.842, 8.336], [8.112, 10.235, 7.998], [0.698, 2.908, 6.416], [5.968, 9.293, 9.766], [9.8, 2.844, 7.263], [0.479, 6.987, 10.357], [1.021, 2.036, 9.485], [5.594, 0.103, 7.529], [0.633, 3.585, 16.427], [6.771, 0.459, 14.405], [1.512, 9.627, 8.004], [5.267, 0.186, 10.573], [10.091, 1.973, 8.599], [9.446, 6.72, 9.955], [4.305, 4.066, 9.761], [7.318, 10.379, 5.543], [6.424, 1.094, 9.776], [3.049, 4.043, 10.796], [5.773, 0.158, 12.111], [7.854, 5.862, 6.258], [1.434, 7.113, 6.241], [0.734, 9.949, 13.055], [2.778, 8.098, 9.972], [1.994, 0.681, 5.975], [9.397, 4.352, 7.629], [8.279, 7.63, 12.463], [8.2, 10.334, 13.808], [10.015, 1.685, 11.907], [7.638, 1.024, 16.936], [3.749, 0.442, 10.452], [5.011, 2.874, 6.34], [5.503, 6.865, 6.04], [4.252, 7.87, 6.048], [9.073, 5.228, 10.422], [2.179, 4.049, 14.418], [0.595, 1.078, 10.771], [9.069, 6.907, 8.354], [4.816, 9.271, 5.332], [8.554, 7.767, 10.833], [2.714, 5.627, 10.98], [8.254, 3.971, 11.029], [2.5, 8.381, 8.396], [2.096, 2.129, 6.731], [8.59, 2.023, 6.533], [1.979, 7.048, 10.952], [5.71, 4.23, 5.759], [5.738, 3.947, 9.024], [9.064, 0.671, 16.323], [4.176, 9.892, 14.111], [5.309, 0.395, 13.599], [9.155, 2.65, 10.939], [1.685, 7.072, 7.86], [0.053, 6.23, 6.122], [9.991, 10.393, 6.249], [1.025, 9.971, 6.474], [8.005, 4.109, 12.605], [6.66, 10.376, 8.711], [6.28, 5.552, 6.546], [3.852, 8.416, 7.515], [5.303, 1.534, 5.458], [3.381, 3.003, 6.306], [5.571, 2.79, 7.885], [1.128, 8.597, 5.646], [8.938, 0.75, 12.704], [5.718, 0.02, 5.906], [2.946, 6.941, 5.555], [1.139, 5.365, 20.056], [3.175, 9.993, 15.888], [6.312, 9.299, 21.848], [5.066, 5.191, 13.921], [0.906, 0.045, 19.983], [6.31, 4.052, 21.85], [3.548, 3.39, 12.191], [8.063, 3.726, 23.66], [8.062, 8.978, 23.661], [4.56, 5.167, 22.143], [4.409, 7.886, 19.576], [4.879, 0.406, 16.734], [9.616, 1.481, 19.59], [9.811, 9.3, 21.845], [1.069, 1.284, 23.608], [8.061, 10.415, 22.135], [9.903, 6.624, 19.459], [2.905, 6.577, 19.591], [6.048, 1.973, 16.029], [9.814, 1.326, 21.654], [4.563, 1.284, 23.607], [2.808, 4.053, 21.85], [6.125, 2.783, 17.864], [4.018, 8.407, 16.751], [4.563, 10.414, 22.136], [0.858, 2.566, 19.486], [1.059, 3.724, 23.668], [6.579, 8.263, 18.26], [4.573, 2.671, 19.808], [6.312, 6.577, 21.658], [2.811, 7.83, 23.24], [8.047, 5.898, 19.948], [2.811, 2.577, 23.235], [1.178, 4.148, 18.241], [9.812, 2.58, 23.236], [5.912, 5.521, 17.843], [6.472, 1.742, 19.612], [1.057, 8.977, 23.662], [1.061, 5.165, 22.143], [0.727, 9.4, 18.367], [4.829, 1.89, 14.067], [2.814, 1.33, 21.648], [7.966, 0.272, 20.006], [4.955, 9.323, 18.242], [4.557, 3.724, 23.664], [6.235, 6.657, 19.42], [2.859, 1.433, 19.417], [9.814, 4.049, 21.849], [8.054, 1.287, 23.605], [4.701, 0.188, 19.797], [1.068, 6.537, 23.612], [1.06, 10.416, 22.135], [1.413, 7.817, 19.296], [2.816, 6.58, 21.656], [2.81, 9.305, 21.853], [9.811, 6.576, 21.658], [8.063, 6.536, 23.613], [9.58, 8.313, 18.514], [4.524, 4.03, 18.213], [6.31, 1.327, 21.649], [4.563, 8.974, 23.661], [6.312, 7.828, 23.24], [2.848, 2.788, 17.995], [8.187, 2.804, 19.561], [9.812, 7.832, 23.237], [7.709, 6.086, 15.243], [10.038, 0.51, 17.639], [6.309, 2.579, 23.233], [8.063, 5.166, 22.14], [4.562, 6.534, 23.618], [2.002, 7.557, 12.503], [4.589, 5.32, 20.019], [7.037, 5.025, 14.01], [10.034, 5.31, 18.041], [9.7, 7.412, 13.271], [0.437, 2.434, 13.007], [2.567, 10.384, 17.95], [2.841, 5.361, 17.989], [2.069, 1.223, 15.25], [8.023, 4.563, 17.222], [5.83, 7.089, 16.144], [6.004, 7.143, 10.389], [9.633, 1.828, 15.344], [7.713, 9.003, 13.071], [7.108, 6.547, 12.571], [4.472, 3.497, 16.012], [0.865, 2.549, 14.923], [9.009, 9.944, 15.192], [3.941, 3.699, 14.156], [0.807, 8.376, 13.753], [2.436, 0.734, 12.146], [1.479, 8.77, 15.504]]}, "structure_after_r2SCAN": {"cell_angstrom": [10.5, 10.5, 29.0], "elements": "O Si O Si O O O O O O Si O Si O O O O Si O Si O O O Si O O Si O O O O Si Si Si O O Si O Si O O O O O O O Si Si Si O Si O Si Si O Si O O O O Si O Si Si O O O O O O Si O O Hf O O O O O O O Hf O O Hf O O Hf Hf Hf Hf O O O O O Hf O O O O O Hf O Hf Hf Hf O Hf O Hf Hf O O O Hf O Hf Hf O O O O Hf O O O O O O Hf O O Hf O O Hf O O Hf Hf O O O Nb O O O O O O Na Na Na O O O O Nb O Nb Nb Na O", "tags": "10001100010110110101101110011001111100011100111000100111100001000000010011211212221112221112221121211221212112211211211221221222211222112112221111111111111111111111", "positions_angstrom": [[1.619, 3.43, 10.149], [8.499, 0.38, 6.555], [6.005, 5.307, 8.147], [9.253, 5.872, 7.09], [6.957, 3.589, 14.996], [6.858, 3.902, 10.162], [2.183, 1.842, 8.336], [8.112, 10.235, 7.998], [0.698, 2.908, 6.416], [5.956, 9.298, 9.754], [9.8, 2.844, 7.263], [0.471, 7.008, 10.349], [1.017, 2.058, 9.464], [5.594, 0.103, 7.529], [0.429, 3.752, 16.271], [6.676, 0.542, 14.32], [1.512, 9.627, 8.004], [5.218, 0.194, 10.514], [10.091, 1.973, 8.599], [9.438, 6.757, 9.949], [4.282, 4.098, 9.723], [7.318, 10.379, 5.543], [6.392, 1.109, 9.746], [3.008, 4.073, 10.735], [5.704, 0.238, 12.052], [7.854, 5.862, 6.258], [1.434, 7.113, 6.241], [0.654, 9.985, 12.998], [2.779, 8.095, 9.972], [1.994, 0.681, 5.975], [9.397, 4.352, 7.629], [8.218, 7.706, 12.391], [8.094, 10.404, 13.716], [9.947, 1.725, 11.831], [7.533, 1.192, 16.818], [3.696, 0.411, 10.362], [5.011, 2.874, 6.34], [5.503, 6.865, 6.04], [4.252, 7.87, 6.048], [9.053, 5.273, 10.414], [2.063, 4.194, 14.284], [0.573, 1.116, 10.752], [9.069, 6.907, 8.354], [4.816, 9.271, 5.332], [8.559, 7.845, 10.782], [2.69, 5.651, 10.991], [8.23, 4.027, 11.022], [2.5, 8.381, 8.396], [2.096, 2.129, 6.731], [8.59, 2.023, 6.533], [1.957, 7.075, 10.966], [5.71, 4.23, 5.759], [5.738, 3.947, 9.024], [8.946, 0.816, 16.184], [4.039, 10.038, 13.996], [5.214, 0.514, 13.52], [9.084, 2.684, 10.868], [1.685, 7.072, 7.86], [0.053, 6.23, 6.122], [9.991, 10.393, 6.249], [1.025, 9.971, 6.474], [8.001, 4.186, 12.595], [6.66, 10.376, 8.711], [6.28, 5.552, 6.546], [3.852, 8.416, 7.515], [5.303, 1.534, 5.458], [3.381, 3.003, 6.306], [5.571, 2.79, 7.885], [1.128, 8.597, 5.646], [8.866, 0.78, 12.604], [5.718, 0.02, 5.906], [2.946, 6.941, 5.555], [0.975, 5.537, 19.876], [3.054, 10.142, 15.785], [6.143, 9.481, 21.671], [4.955, 5.278, 13.752], [0.739, 0.206, 19.796], [6.141, 4.234, 21.672], [3.459, 3.352, 12.108], [7.894, 3.908, 23.483], [7.893, 9.16, 23.484], [4.391, 5.348, 21.966], [4.246, 8.051, 19.419], [4.758, 0.568, 16.618], [9.476, 1.637, 19.415], [9.642, 9.482, 21.667], [0.9, 1.466, 23.43], [7.892, 10.597, 21.957], [9.745, 6.819, 19.272], [2.736, 6.746, 19.417], [5.937, 2.12, 15.92], [9.645, 1.508, 21.476], [4.394, 1.466, 23.43], [2.639, 4.235, 21.673], [6.001, 2.987, 17.719], [3.925, 8.567, 16.618], [4.393, 10.596, 21.958], [0.688, 2.75, 19.32], [0.89, 3.906, 23.491], [6.457, 8.444, 18.153], [4.413, 2.843, 19.628], [6.142, 6.758, 21.481], [2.642, 8.012, 23.062], [7.889, 6.076, 19.759], [2.641, 2.759, 23.058], [1.016, 4.331, 18.072], [9.642, 2.762, 23.058], [5.738, 5.712, 17.662], [6.338, 1.939, 19.454], [0.888, 9.159, 23.485], [0.892, 5.347, 21.965], [0.598, 9.55, 18.158], [4.767, 2.015, 13.974], [2.644, 1.512, 21.47], [7.799, 0.451, 19.825], [4.834, 9.494, 18.131], [4.388, 3.906, 23.486], [6.067, 6.817, 19.254], [2.695, 1.61, 19.252], [9.645, 4.231, 21.672], [7.885, 1.469, 23.428], [4.523, 0.359, 19.665], [0.898, 6.719, 23.434], [0.891, 10.598, 21.957], [1.249, 7.996, 19.153], [2.647, 6.762, 21.478], [2.64, 9.486, 21.676], [9.642, 6.758, 21.481], [7.894, 6.718, 23.436], [9.441, 8.489, 18.282], [4.36, 4.201, 18.039], [6.14, 1.509, 21.472], [4.393, 9.156, 23.484], [6.143, 8.01, 23.062], [2.675, 2.963, 17.833], [8.056, 2.98, 19.4], [9.642, 8.014, 23.06], [7.581, 6.228, 15.111], [9.933, 0.685, 17.483], [6.14, 2.761, 23.056], [7.894, 5.348, 21.963], [4.392, 6.715, 23.44], [1.944, 7.605, 12.513], [4.414, 5.486, 19.844], [6.929, 5.134, 13.901], [9.894, 5.526, 17.85], [9.616, 7.492, 13.236], [0.334, 2.541, 12.904], [2.443, 10.562, 17.8], [2.673, 5.54, 17.806], [1.973, 1.384, 15.119], [7.873, 4.722, 17.109], [5.803, 7.338, 16.016], [5.912, 7.13, 10.371], [9.516, 1.934, 15.174], [7.61, 9.064, 12.993], [7.049, 6.614, 12.435], [4.337, 3.62, 15.88], [0.75, 2.695, 14.798], [8.894, 10.044, 15.11], [3.821, 3.81, 14.031], [0.721, 8.436, 13.739], [2.412, 0.729, 12.1], [1.33, 8.924, 15.5]]}, "run_times": ["melt and quench of 2 cells with the learned potential PET-MAD, 64 runs (164 atoms): 2,143 to 8,063 s each on 4 vCPUs (AMD EPYC, Intel Xeon).", "r²SCAN relaxation, 127 runs (164 atoms): 98 to 1,112 s each on 16 vCPUs (AMD EPYC, Intel Xeon).", "HSE06 single point, 3 runs (164 atoms): 463 to 929 s each on 16 vCPUs (AMD EPYC, Intel Xeon)."]}